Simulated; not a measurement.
{"formula": "ScPdPt2", "space_group": "P4/mmm", "property": "plasma frequency and Fermi velocity", "method": {"name": "r²SCAN", "program": "The DFT code and BoltzTraP2 26.3.1", "known_error": "In our tests on 28 metals, its plasma frequencies missed the measured ones by 13% in the median and were mostly too high, most of all in the magnets Fe and FeSn, at 1.7 and 2.6 times the measured."}, "notes": ["BoltzTraP2 interpolated the bands from 1872 irreducible k-points. The sums over the Fermi surface are at 300 K, without spin–orbit coupling. The plasma frequency is Drude's, unscreened. All electrons are taken to have one mean free path λ, which isn't calculated. Correlations that make electrons heavier are left out."], "structure": {"cell": {"a": 3.967, "c": 3.996}, "sites": [["Sc", "1a", 0, 0, 0], ["Pd", "1c", 0.5, 0.5, 0], ["Pt", "2e", 0, 0.5, 0.5]], "relaxed_in": "r²SCAN", "starting_structure": "a calculated one from the Alexandria database"}, "values": {"plasma_frequency_eV": 4.75, "rms_fermi_velocity_1e5_m_per_s": 4.2, "resistivity_times_mean_free_path_1e-16_ohm_m2": 10.3, "lowest_plasma_frequency_eV": 4.42, "highest_plasma_frequency_eV": 4.91, "resistivity_times_mean_free_path_along_best_axis_1e-16_ohm_m2": 9.7, "resistivity_times_mean_free_path_along_worst_axis_1e-16_ohm_m2": 11.8}, "ground_state": {"method": "r²SCAN", "program": "dft", "energy_above_hull_meV_per_atom": 0, "magnetic_order": "none"}, "notes_on_the_results": {"notes": ["The plasma frequency is 4.91 eV in the ab plane and 4.42 along c, with a root mean square of 4.75. On their own k-mesh, these sums have 0.77 states per eV and atom at the Fermi level.", "The resistivity times λ is 9.70 × 10⁻¹⁶ Ω m² in the ab plane and 11.8 along c, with a harmonic mean of 10.3."]}, "run_times": {"this_property": ["r²SCAN single point with band energies, 6 runs (4 atoms, 686 k-points): from 8 s (bands at 120 k-points) to 18 s (bands at 720 k-points) on 4 vCPUs, summing to 80 s.", "r²SCAN single point with band energies (4 atoms, 686 k-points, bands at 1,872 k-points): 15 s on 16 vCPUs (AMD EPYC).", "BoltzTraP2, band interpolation and Boltzmann transport, 4 runs (4 atoms, 5 bands): from 10 s (120 irreducible k-points) to 31 s (1,872 irreducible k-points) on 4 vCPUs (AMD EPYC), summing to 73 s.", "Together these used 14 vCPU-minutes."]}}